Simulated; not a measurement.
{"formula": "Ca2NiN2", "space_group": "I4/mmm", "property": "refractive index and optical absorption", "method": {"name": "r²SCAN by independent particles, moved to HSE06's gap, without excitons, local fields, phonons or spin–orbit coupling", "program": "dft", "known_error": "We have no test on magnets, and in our tests on 54 other crystals with direct gaps over 1.2 eV, it missed the refractive index measured below the gap by 3% on average."}, "notes": ["HSE06 can open a false gap in a magnetic chalcogenide, pnictide or intermetallic compound of V, Cr, Fe, Co or Ni that is really a metal, or make a real gap far too wide: in one of our tests three times the measured one.", "The onsets share the error of HSE06's gap. In our tests on 44 magnetic insulators of 3d metals, HSE06 missed the measured gap, mostly an edge of absorption, by 0.7 eV on average, and was usually too wide.", "The remaining notes are on the crystal's structure and ground state.", "r²SCAN can choose the wrong magnetic order, or give one to a crystal that really has none."], "caution": "Some of these results are doubtful; see the notes after them.", "structure": {"cell": {"a": 3.558, "c": 12.084}, "sites": [["Ca", "4e", 0, 0, 0.3473], ["Ni", "2a", 0, 0, 0], ["N", "4e", 0, 0, 0.1444]], "relaxed_in": "r²SCAN", "starting_structure": "a measured one from the Crystallography Open Database"}, "values": {"refractive_index_at_long_wavelengths": 2.45, "electronic_permittivity": 5.99, "refractive_index_at_589_nm": 2.66, "refractive_index_at_589_nm_by_polarisation": {"across c": 2.4, "along c": 3.11}, "birefringence_at_long_wavelengths": 0.55, "birefringence_at_589_nm": 0.716, "abbe_number": null, "onset_of_direct_absorption_at_1_per_μm_eV": 2.99, "onset_above_band_gap_eV": 0.57, "onset_of_direct_absorption_at_10_per_μm_eV": 3.22, "direct_absorption_at_589_nm_per_μm": 0, "efficiency_of_an_ideal_solar_cell_0.5_μm_thick_by_direct_absorption_percent": 5.4}, "ground_state": {"method": "r²SCAN", "program": "dft", "energy_above_hull_meV_per_atom": 0, "magnetic_order": "antiferromagnetic"}, "notes_on_the_results": {"notes": ["Every transition is moved up by 1.66 eV, which makes the least direct gap 2.72 eV, as in HSE06. The band gap in HSE06 is 2.42 eV, and without phonons nothing is absorbed between the two.", "The transition across r²SCAN's least direct gap is weak: its Kane energy 2|p|²/m is 0.05 eV, as a mean over polarisations (0.08 across c and 0.00 along c). The first transition at that point whose mean Kane energy is 1 eV or more lies 2.17 eV higher.", "Some polarisation reaches 1 per μm at 2.73 eV, and at 3.06 eV all of them do, a spread of 0.33 eV. By axis, it is first reached at 2.76 eV across c and 3.06 eV along c.", "Up to 10 eV, the mean ε₂, smoothed, has peaks of 7.0 at 3.4 eV, 12 at 4.1 eV and 4.6 at 9.1 eV.", "The mean index rises by 0.2183 from 656 to 486 nm, for an Abbe number of 7.6, which doesn't count, since the crystal absorbs at or near those wavelengths.", "Sunlight (AM1.5G) offers 7.3 mA/cm² above the band gap of 2.42 eV, of which a film 500 nm thick on a mirror, with no reflection at its front, absorbs 2.8. With only the radiative loss of a perfect absorber with that gap, a film's efficiency would be 5.4%. That counts only direct absorption. With so indirect a gap a real film also absorbs with a phonon's help, as silicon does, and could be far more efficient. That is as uncertain as the absorption near the edge.", "The shift exceeds the gap that it corrects, so the strength of the absorption near the edge is uncertain. Where that absorption is strong, the index is uncertain too, even at long wavelengths. In a magnet one shift for all transitions is crude, and those within an ion's own shell, which colour many such crystals, are missing.", "The order of its spins splits polarisations that the given structure makes alike, so the spread of the onsets is unsure, and the birefringence may owe something to that order.", "The remaining notes are on the crystal's structure and ground state.", "Without a U, the gap in r²SCAN of a compound with moments on an open d shell can be several times too narrow."]}, "run_times": {"this_property": ["HSE06 single point with band energies (10 atoms, 48 k-points, bands at 6 k-points, spin-polarised): 4.6 min on 16 vCPUs (Intel Xeon).", "r²SCAN single point with independent-particle optics, 2 runs (10 atoms, 256 k-points, spin-polarised): 53 s (1 k-point for the optics, 44 empty bands) and 4.7 min (63 empty bands) on 4 vCPUs (AMD EPYC).", "Together these used 96 vCPU-minutes."]}}